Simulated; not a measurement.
{"formula": "Ag7Al", "space_group": "P4/mmm", "property": "optical response and colour of a metal", "method": {"name": "r²SCAN", "program": "dft", "known_error": "In our tests on 21 metals, its reflectance near 633 nm missed the measured one by 4 percentage points in the median, but by 19 to 28 in copper, TiN and AuAl₂, and in an earlier test by 38 in VN."}, "notes": ["The spectrum is that of independent particles, without local fields or spin–orbit coupling. The free electrons' damping isn't calculated, but taken as 0.1 eV. The transitions between bands are smeared by 0.1 eV, and their lifetimes, which would smooth peaks and dips, are left out.", "A reflectance is a flat surface's at normal incidence, and the colour is that of its mirror reflection in daylight. They and ε are means over polarisations. The film is free-standing and has that mean ε, and the sunlight is AM1.5G. The sphere is far smaller than the wavelength, and a value for a range is a mean over photon energy.", "r²SCAN puts the filled d bands of Ag too high, so any transitions from them begin too low, in a true metal by some tenths of an eV.", "The lowest plasmon is taken as the first energy at which ε₁ rises through zero with an ε₂ under 2, or under 5 if that zero is sharp."], "values": {"unscreened_plasma_energy_of_free_electrons_eV": 7.96, "least_unscreened_plasma_energy_over_polarisations_eV": 7.88, "polarisation_of_plasmon_and_onset": "none, as they are those of the mean ε", "lowest_plasmon_eV": null, "interband_onset_eV": null, "reflectance_percent": {"450 nm": 61, "550 nm": 90, "633 nm": 92, "650 nm": 92}, "permittivity_at_633_nm": {"ε1": -19, "ε2": 3.7}, "interband_ε2": {"0.5 eV": 83, "0.75 eV": 29, "1 eV": 17, "1.25 eV": 12, "1.5 eV": 8.3, "2 eV": 2.6, "3 eV": 3.6, "5 eV": 3.7}, "plasmonic_quality_−ε1/ε2_at_633_nm": 5.2, "colour_CIELAB": {"L*": 96, "a*": -5, "b*": 19, "C*": 19}, "sunlight_absorbed_by_an_opaque_piece_percent": 14, "daylight_through_a_10_nm_film_percent": 51, "width_of_hyperbolic_range_eV": 0.0, "absorption_of_a_small_sphere_in_water_um2_per_um3": {"400 to 700 nm": 33, "700 to 1350 nm": 1.1}, "mean_interband_ε2_from_800_to_2500_nm": 24}, "structure": {"cell": {"a": 4.091, "c": 8.112}, "sites": [["Ag", "1a", 0, 0, 0], ["Ag", "1b", 0, 0, 0.5], ["Ag", "1c", 0.5, 0.5, 0], ["Ag", "4i", 0, 0.5, 0.2556], ["Al", "1d", 0.5, 0.5, 0.5]], "relaxed_in": "r²SCAN", "starting_structure": "a calculated one from the Alexandria database"}, "ground_state": {"method": "r²SCAN", "program": "dft", "energy_above_hull_meV_per_atom": 25, "magnetic_order": "none"}, "notes_on_the_results": {"notes": ["The free electrons' plasma energy is 7.96 eV (8.0 across c and 7.9 along c). The mean ε₁ first rises through zero at 6.92 eV, but with an ε₂ of 2.3 that is too damped to count as a plasmon. With such a loss a zero counts only if its width is under a fifth of its energy, and this one's width is 5.16 eV. The mean ε has no plasmon up to 23 eV.", "Up to 8 eV, the mean ε₂ of the transitions between bands has a local peak of 5.5 at 3.8 eV. It is already over 1 at 0.3 eV, the lowest energy that is looked at, so no onset is given.", "Between 0.5 and 5 eV, a small sphere of it in water absorbs with its most prominent peak at 3.08 eV, where its cross-section for each volume is 85 μm² per μm³ and ε is −3.8 + 3.6i for the polarisation that absorbs most. By 5 eV that cross-section has risen further, to 112. The sphere's plasmon needs ε₁ near −3.5 and a small ε₂.", "From 6.82 eV to 6.99 eV, ε₁ is negative for one polarisation and positive for another. But to count as hyperbolic it has to be larger in size than ε₂ in both, and no such range is 0.05 eV wide. Within that stretch it comes nearest at 6.89 eV, where ε is −0.08 + 2.4i across c and 0.08 + 2.1i along c."]}, "run_times": {"this_property": ["r²SCAN single point with independent-particle optics (8 atoms, 432 k-points, 112 bands, k·p interpolation between the k-points): 2.1 min on 4 vCPUs (Intel Xeon)."]}}